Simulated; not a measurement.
{"formula": "CaMn5Cl12", "space_group": "C2/m", "property": "band gap and magnetic moments under pressure", "method": {"name": "r²SCAN+U+rVV10 (U = 1.7 eV on Mn), from cells of slightly less and more volume with the shape and atoms relaxed, at 0 K", "program": "dft", "known_error": "In our tests of r²SCAN on nine mostly stiff crystals without moments, the gap's dE/d ln V was on average 1.0 eV from the measured one and its dE/dP 7 meV per GPa, though a soft crystal's error per GPa can be many times that, and those tests say nothing of a magnet's slopes."}, "notes": ["Its molecules, chains or layers are only weakly bound to one another, so the modulus, and any slope per GPa, is rough.", "The remaining notes are on the crystal's structure and ground state.", "In our tests on five chlorides and bromides, the gap in r²SCAN with a U was up to 1.5 eV too narrow.", "r²SCAN+U+rVV10 can choose the wrong magnetic order, or give one to a crystal that really has none."], "caution": "The crystal's structure or ground state is in some doubt; see the notes after the results.", "values": {"gap_slope_with_pressure_meV_per_GPa": -66.6, "gap_slope_with_log_volume_eV": 1.33, "least_direct_gap_slope_with_log_volume_eV": null, "log_moment_slope_with_log_volume": 0.01, "hydrostatic_bulk_modulus_GPa": 19.9}, "structure": {"cell": {"a": 6.492, "b": 11.245, "c": 11.813, "beta": 100.55}, "sites": [["Ca", "2a", 0, 0, 0], ["Mn", "2d", 0, 0.5, 0.5], ["Mn", "4g", 0, 0.3334, 0], ["Mn", "4h", 0, 0.1666, 0.5], ["Cl", "4i", 0.1268, 0, 0.3816], ["Cl", "4i", 0.3124, 0, 0.8769], ["Cl", "8j", 0.1279, 0.3336, 0.3829], ["Cl", "8j", 0.2177, 0.1767, 0.1232]], "relaxed_in": "r²SCAN+U+rVV10 (U = 1.7 eV on Mn)", "starting_structure": "a calculated one from the Alexandria database"}, "ground_state": {"method": "r²SCAN+U+rVV10", "program": "dft", "energy_above_hull_meV_per_atom": 12, "band_gap_eV": 4.01, "magnetic_order": "ferrimagnetic", "kind_of_order_is_decided_in_this_method": false}, "notes_on_the_results": {"notes": ["With 2% less and more volume (steps of 0.02 in ln V), and the shape and atoms relaxed, in the same magnetic order, the pressure changes by +0.44 and −0.36 GPa, which is a bulk modulus of 19.9 GPa. Each 1% of volume changes a by 0.15%, b by 0.15% and c by 0.68%, and the angles too.", "The r²SCAN+U+rVV10 gap changes by −28 meV when squeezed and by +25 meV when stretched, so dE/d ln V is 1.33 eV and dE/dP is −66.6 meV per GPa.", "The least direct gap is given no slope, since the cell folds the bands of a smaller one.", "The integral of the spin density's size, which is 1.39 μB per atom, changes by −0.02% when squeezed and by +0.02% when stretched, so d ln m/d ln V is 0.01. The net moment doesn't change.", "The remaining notes are on the crystal's structure and ground state.", "The magnetic order is undecided, since the lowest states are too close to rank with confidence."]}, "run_times": {"this_property": ["r²SCAN+U+rVV10 relaxation in a fixed cell, 9 runs (18 atoms, 108 k-points, spin-polarised): from 26 s (1 step) to 2.0 min (5 steps) on 16 vCPUs (Intel Xeon), summing to 8.5 min.", "r²SCAN+U+rVV10 single point with band energies, 3 runs (18 atoms, 108 k-points, spin-polarised): from 36 s (bands at 35 k-points) to 2.0 min (bands at 36 k-points) on 16 vCPUs (Intel Xeon), summing to 4.1 min.", "Together these used 3.4 vCPU-hours."]}}